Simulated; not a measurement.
{"formula": "La2Ag15In2", "space_group": "R-3m", "property": "plasma frequency and Fermi velocity", "method": {"name": "r²SCAN", "program": "The DFT code and BoltzTraP2 26.3.1", "known_error": "In our tests on 28 metals, its plasma frequencies missed the measured ones by 13% in the median and were mostly too high, most of all in the magnets Fe and FeSn, at 1.7 and 2.6 times the measured."}, "notes": ["BoltzTraP2 interpolated the bands from 3488 irreducible k-points. The sums over the Fermi surface are at 300 K, without spin–orbit coupling. The plasma frequency is Drude's, unscreened. All electrons are taken to have one mean free path λ, which isn't calculated. Correlations that make electrons heavier are left out."], "structure": {"cell": {"a": 9.691, "c": 14.216}, "sites": [["La", "6c", 0, 0, 0.346], ["Ag", "9d", 0.5, 0, 0.5], ["Ag", "18f", 0.3038, 0, 0], ["Ag", "18h", 0.1635, 0.8365, 0.4841], ["In", "6c", 0, 0, 0.1029]], "relaxed_in": "r²SCAN", "starting_structure": "a calculated one from the Alexandria database"}, "values": {"plasma_frequency_eV": 3.91, "rms_fermi_velocity_1e5_m_per_s": 4.78, "resistivity_times_mean_free_path_1e-16_ohm_m2": 16.7, "lowest_plasma_frequency_eV": 3.79, "highest_plasma_frequency_eV": 4.13, "resistivity_times_mean_free_path_along_best_axis_1e-16_ohm_m2": 15.6, "resistivity_times_mean_free_path_along_worst_axis_1e-16_ohm_m2": 17.2}, "ground_state": {"method": "r²SCAN", "program": "dft", "energy_above_hull_meV_per_atom": 53, "magnetic_order": "none"}, "notes_on_the_results": {"notes": ["The plasma frequency is 3.79 eV in the ab plane and 4.13 along c, with a root mean square of 3.91. On their own k-mesh, these sums have 0.52 states per eV and atom at the Fermi level.", "The resistivity times λ is 17.2 × 10⁻¹⁶ Ω m² in the ab plane and 15.6 along c, with a harmonic mean of 16.7."]}, "run_times": {"this_property": ["r²SCAN single point with band energies, 19 runs (19 atoms, 112 k-points): from 11 s (bands at 31 k-points) to 3.0 min (bands at 499 k-points) on 16 vCPUs (Intel Xeon), summing to 35 min.", "BoltzTraP2, band interpolation and Boltzmann transport, 5 runs (19 atoms, 11 bands): from 3 s (31 irreducible k-points) to 15 s (1,248 irreducible k-points) on 4 vCPUs (AMD EPYC), summing to 35 s.", "BoltzTraP2, band interpolation and Boltzmann transport (19 atoms, 11 bands, 3,488 irreducible k-points): 45 s on 32 vCPUs (AMD EPYC).", "Together these used 9.9 vCPU-hours."]}}